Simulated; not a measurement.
{"material": "Ti2N", "space_group": "I4_1/amd (141)", "method": "Plane-wave PAW DFT in our DFT code, on a perfect, fully ordered crystal, which may really be disordered, or stable only at another pressure or temperature. The main method, r²SCAN, relaxed it at 0 K within its space group, and searched its primitive cell for a lower electronic or magnetic state. Its Fermi surface is in r²SCAN, PBEsol, LAK (the meta-GGA of Lebeda, Aschebrock and Kümmel) and HSE06, all from that structure and any moments, with no further search. Spin–orbit coupling is left out unless it's named. The interpolated bands were cut into sheets at a row of energies, for a thermal mean at 295 K, and Chambers's formula was summed over the electrons' semiclassical orbits on them, without magnetic breakdown. Except in any section on phonons, the scattering isn't calculated. Every state is assumed to have either the same mean free path λ or the same relaxation time, whose size then cancels from the weak-field Hall coefficient.", "definitions": "The Hall tensor R is that of E = (R B) × J, and is negative for electrons. Its mean is a third of its trace. The Hall density is 1/|eR|, from that mean, and counts the carriers only for a single round pocket. ρλ is the resistivity times an equal path, and its mean is that of the mean conductivity. The Hall mobility is the size of the mean R over the mean resistivity, so in an anisotropic metal it mixes directions. It's left out where the anisotropy is extreme, or puts it above the mobility for every choice of axes. The ballistic conductance is per area of the named plane. x lies along a, y in the plane of a and b, and z at right angles to both.", "tests": "Our tests, as shares of a Hall tensor's largest component (or of 0.5e-10 m³/C, if that is more), for assumed scattering: in the main method, finer meshes and sheets moved about 4,000 metals' tensors at 0 K by a median 0.3%, about one in 100 by over 10%, and the worst by 56%. Our own sum over the triangles stands in for the orbits where the usual sheets failed, where ρλ differs over tenfold between directions, or where the tensors at 0 and 295 K lie very far apart. In PBEsol, VASP with BoltzTraP2 repeated 131 cells of up to 8 atoms within a median 2.5% for equal paths and 5% for equal times, though a tenth were over about 20% off, and the worst 73%. The finer settings moved the mean transverse magnetoresistance at 100 T nm by a median 0.3% of itself and up to 20%, where it's over 0.001%. HSE06's k-mesh is twice as coarse as the others', and neither it nor the phonons' meshes were tested.", "lab_check": "Our Hall coefficients missed their lab check, which was fixed beforehand for equal paths. In 15 nonmagnetic compounds at room temperature, two of them silicides and none an aluminide, the main method's differed from the measured ones by a median 59%, with one sign wrong, and 5 of 14 elements' signs were wrong too. For equal times the compounds' differed by 57%, with no sign wrong. With the phonons' own scattering they differed by 39%, with no sign wrong, in the 14 that gave a value. Most of the measurements are of films or were read off figures, and three doubtful ones were left out. Other studies of three of our worst misses, which we looked for only afterwards, differ from those used by up to tenfold and lie nearer to ours, so these figures may overstate our errors up to twofold.", "series": ["The N–Ti system: Hall coefficients", "Crystals in I4_1/amd with 2 N and 4 X in the primitive cell: Hall coefficients"], "doubts": ["Some of these results are doubtful; see the notes after them."], "with_the_phonons'_scattering": {"method": "The linearised Boltzmann equation was solved at 295 K, at each functional's own 0 K lattice and without spin–orbit coupling, with harmonic phonons and their couplings from density-functional perturbation theory. It leaves out thermal expansion, anharmonicity, defects and all other scattering. The mean free path is ρλ over the resistivity, averaged over three axes.", "by_method": {"r²SCAN": {"Hall_coefficient_1e-10_m3_C": {"field along a": 4.18, "field along c": 1.47, "mean": 3.27}, "resistivity_uohm_cm": {"along a": 34.8, "along c": 44.8, "mean": 37.6}, "mean_free_path_nm": 4.82, "Hall_mobility_cm2_V_s": 8.7, "cell_lengths_A": [4.129, 4.129, 8.851]}}, "the_resistivity's_lab_check": "This method missed its lab check. At room temperature the main method differed from the measured phonon-limited resistivities of 10 compounds by a factor of 1.6 on average (7 too low). Studies of one compound can differ by 70%. It differed from 16 less certain values, most of which include defects' resistance, by a factor of 1.9 on average (15 too low)."}, "Hall_coefficient_at_295_K_for_assumed_scattering_1e-10_m3_C": {"r²SCAN": {"equal_mean_free_paths": {"field along a": 1.03, "field along c": -0.49, "mean": 0.524}, "equal_relaxation_times": {"field along a": -1.07, "field along c": 0.22, "mean": -0.642}}, "PBEsol": {"equal_mean_free_paths": {"field along a": 1.04, "field along c": -0.682, "mean": 0.463}, "equal_relaxation_times": {"field along a": -0.479, "field along c": 0.089, "mean": -0.29}}, "LAK": {"equal_mean_free_paths": {"field along a": 1.05, "field along c": -0.383, "mean": 0.571}, "equal_relaxation_times": {"field along a": -1.37, "field along c": 0.246, "mean": -0.831}}, "HSE06": {"equal_mean_free_paths": {"field along a": -0.275, "field along c": -0.791, "mean": -0.447}, "equal_relaxation_times": {"field along a": -2.79, "field along c": -0.437, "mean": -2.0}}}, "its_mean_for_equal_paths": {"sign": "The methods disagree on its sign.", "range_across_methods_1e-10_m3_C": 1.02, "as_percent_of_their_mean_size": 200.0, "equal_times_give_the_opposite_sign_in": ["r²SCAN", "PBEsol", "LAK"]}, "by_band_in_r²SCAN_for_equal_paths": {"about": "The bands near the Fermi level, upwards in energy, but for those with next to no part. Two that a screw axis sticks together on a face of the zone count as one.", "bands": [{"percent_of_the_conductivity": 1.1, "part_of_the_mean_Hall_coefficient_1e-10_m3_C": 0.698}, {"percent_of_the_conductivity": 47.7, "part_of_the_mean_Hall_coefficient_1e-10_m3_C": 4.69}, {"percent_of_the_conductivity": 51.1, "part_of_the_mean_Hall_coefficient_1e-10_m3_C": -4.86}]}, "magnetoresistance": {"about": "The rise of the resistivity in a field, in % and to no finer than 0.001, for equal paths. It depends only on the field times the path. A mean is over fields and currents along x, y and z. These values have no lab check.", "transverse_mean": {"r²SCAN": {"100 T nm": 1.8, "1000 T nm": 43.0}, "PBEsol": {"100 T nm": 1.9, "1000 T nm": 42.0}, "LAK": {"100 T nm": 1.8, "1000 T nm": 42.0}, "HSE06": {"100 T nm": 1.8, "1000 T nm": 37.0}}, "longitudinal_mean": {"r²SCAN": {"100 T nm": 0.74, "1000 T nm": 14.0}, "PBEsol": {"100 T nm": 0.72, "1000 T nm": 13.0}, "LAK": {"100 T nm": 0.72, "1000 T nm": 14.0}, "HSE06": {"100 T nm": 0.6, "1000 T nm": 12.0}}, "in_r²SCAN_at_100_T_nm": {"field along x": {"current along x": 0.64, "current along y": 1.3, "current along z": 1.9}, "field along y": {"current along x": 1.3, "current along y": 0.64, "current along z": 1.9}, "field along z": {"current along x": 2.3, "current along y": 2.3, "current along z": 0.93}}}, "Fermi_surface": {"r²SCAN": {"rho_lambda_1e-16_ohm_m2": {"along a": 15.6, "along c": 24.6, "mean": 17.8}, "mean_speed_1e5_m_s": 3.47, "ballistic_conductance_1e15_S_m2": {"(001)": 0.334, "(100)": 0.438, "(110)": 0.467, "(101)": 0.431, "(111)": 0.456}}, "PBEsol": {"rho_lambda_1e-16_ohm_m2": {"along a": 16.1, "along c": 25.6, "mean": 18.4}, "mean_speed_1e5_m_s": 3.39, "ballistic_conductance_1e15_S_m2": {"(001)": 0.325, "(100)": 0.422, "(110)": 0.456, "(101)": 0.415, "(111)": 0.444}}, "LAK": {"rho_lambda_1e-16_ohm_m2": {"along a": 15.4, "along c": 24.2, "mean": 17.5}, "mean_speed_1e5_m_s": 3.56, "ballistic_conductance_1e15_S_m2": {"(001)": 0.337, "(100)": 0.446, "(110)": 0.473, "(101)": 0.438, "(111)": 0.461}}, "HSE06": {"rho_lambda_1e-16_ohm_m2": {"along a": 16.1, "along c": 29.2, "mean": 18.9}, "mean_speed_1e5_m_s": 4.63, "ballistic_conductance_1e15_S_m2": {"(001)": 0.291, "(100)": 0.418, "(110)": 0.449, "(101)": 0.407, "(111)": 0.437}}}, "at_0_K": {"Hall_coefficient_1e-10_m3_C": {"r²SCAN": {"equal_mean_free_paths": {"field along a": 1.11, "field along c": -0.83, "mean": 0.464}, "equal_relaxation_times": {"field along a": -1.19, "field along c": -0.144, "mean": -0.844}}}, "largest_change_of_a_component_with_finer_meshes_and_sheets_in_r²SCAN": {"equal_mean_free_paths": {"1e-10_m3_C": 0.008, "percent_of_the_largest_component": 0.7}, "equal_relaxation_times": {"1e-10_m3_C": 0.005, "percent_of_the_largest_component": 0.4}}}, "copper_calculated_likewise": {"Hall_coefficient_at_295_K_1e-10_m3_C": {"with_the_phonons'_scattering": {"r²SCAN": -0.399, "PBEsol": -0.389, "RPBE": -0.477}, "equal_mean_free_paths": {"r²SCAN": -0.357, "PBEsol": -0.358, "LAK": -0.35, "HSE06": -0.375}, "equal_relaxation_times": {"r²SCAN": -0.452, "PBEsol": -0.453, "LAK": -0.444, "HSE06": -0.472}}, "transverse_magnetoresistance_at_100_T_nm_percent": {"r²SCAN": 0.027, "PBEsol": 0.027, "LAK": 0.027, "HSE06": 0.028}}, "structure_in_r²SCAN": {"conventional_cell": {"lengths_A": [4.1286, 4.1286, 8.8511], "angles_deg": [90.0, 90.0, 90.0]}, "primitive_vectors_A": [[-2.0643, 2.0643, 4.4255], [2.0643, -2.0643, 4.4255], [2.0643, 2.0643, -4.4255]], "fractional_sites": [["Ti", 0.2312, 0.2312, 0.0], ["Ti", 0.9812, 0.4812, 0.5], ["Ti", 0.5188, 0.0188, 0.5], ["Ti", 0.7688, 0.7688, 0.0], ["N", 0.75, 0.25, 0.5], ["N", 0.0, 0.0, 0.0]]}, "notes_on_the_results": {"doubts": ["In HSE06 the program warned of a possible lower state, with a gap or unpaired spins, though true metals can get that warning too. None was searched for.", "The mean Hall coefficient's sign depends on the scattering: r²SCAN's for equal paths is the opposite of that for equal times, and so may be wrong.", "In r²SCAN its bands' parts of the mean Hall coefficient for equal paths nearly cancel, so unequal scattering could change even its sign."]}, "run_times": ["r²SCAN relaxation of the crystal, with a search for lower electronic states, in our DFT code (6 atoms): 247 s on 32 vCPUs (AMD EPYC).", "r²SCAN Fermi sheets at 295 K, with their orbits in a magnetic field, in our DFT code (6 atoms): 171 s on 16 vCPUs (Intel Xeon).", "r²SCAN Fermi sheets at 0 K, with their orbits in a magnetic field, in our DFT code, 2 runs (6 atoms): 41 to 65 s each on 16 vCPUs (AMD EPYC 9755, Intel Xeon).", "PBEsol Fermi sheets at 295 K, with their orbits in a magnetic field, in our DFT code (6 atoms): 85 s on 16 vCPUs (AMD EPYC).", "LAK Fermi sheets at 295 K, with their orbits in a magnetic field, in our DFT code (6 atoms): 176 s on 16 vCPUs (Intel Xeon).", "HSE06 Fermi sheets at 295 K, with their orbits in a magnetic field, in our DFT code (6 atoms): 140 s on 16 vCPUs (AMD EPYC).", "r²SCAN phonons and their Hall coefficient, in our DFT code (6 atoms): 1,968 s on 32 vCPUs (AMD EPYC)."]}